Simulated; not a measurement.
{"material": "amorphous Tb₀.₆Si₀.₄O₁.₇ on GaN", "family": "amorphous insulators on GaN and silicon carbide", "design": {"channel": "GaN", "host": "Tb", "guest": "Si", "share": 0.4, "nitrogen": 0}, "what": "one periodic stack of amorphous Tb₀.₆Si₀.₄O₁.₇ and GaN(0001), with two interfaces", "formula": "Ga120Tb24H18N120O77Si16", "method": "Quenched from the melt with the learned potential PET-MAD, and partly relaxed in r²SCAN (our DFT code) with the channel's inner planes held. The barriers use this stack's line-up, HSE06 edges for the channel, and dielectric-dependent PBE0 edges for the vibrating glass. The channel is two mirrored halves, whose backs are capped with hydrogen and face each other across a gap.", "check_against_measurements": {"summary": "Barriers for holes were compared with 18 photoemission values from three groups, mostly of simple oxides on GaN. A change of insulator within one group's values was 0.63 eV off, against 1.03 eV for predicting no change, but among the metal oxides alone it was hardly better than predicting no change. Barriers for electrons failed the same check (1.6 eV off, no better than no change), and oxynitrides, the interface's own dipole and the other properties are unchecked.", "properties": {"barrier for holes": {"bar": "missed, with an error in a change of 0.63 eV, where 0.5 was allowed and predicting no change gives 1.03", "least_change_taken_as_resolved": "0.65 eV"}}, "failed": {"barrier for electrons": "an error in a change of 1.63 eV, against a bar of 0.50 and 1.60 for predicting no change"}}, "known_limit": "Against 12 measured cases on GaN and SiC, ten of this method's conduction edges were within about 0.8 eV, as often high as low. MgO's was about 3 eV too low, and that of an oxide of Al and Ti 1.5 eV too high. So a change in the barrier for electrons between insulators was no better than predicting none. Where our DFT code holds a lanthanide's 4f shell in the core, it uses pslibrary's PAW files with an added f projector. That projector was set by agreement with VASP, so a repeat in VASP isn't wholly independent.", "caveats": ["The learned potential treated Tb as Y. DFT has Tb with its 4f shell in the core, so the edges leave out any 4f levels.", "By our own rule, a cell is partly crystallised if its cations' strongest Bragg peak is over half a perfect crystal's. Glassy ones have 0.15 to 0.4 of it, and some lie between.", "The hybrid's gaps of these glasses can miss those of real films by about 2 eV either way. Silica's is 9.9 eV against a measured 8.9 (Afanas'ev and Stesmans, 2000), and MgO's barriers on GaN are 2.3 eV for holes and 0.1 for electrons, against a measured 1.2 and 2.8 (Supardan and colleagues, 2019)."], "quench_ps": 13.8, "partly_crystallised": false, "strongest_bragg_peak_of_the_cations": 0.287, "barriers_ev": {"electrons": 2.323, "holes": 1.145}, "r2scan_gap_at_one_k_point_ev": 2.31, "largest_force_left_ev_angstrom": 0.093, "structure_from_learned_potential": {"lattice_angstrom": [[9.567, 5.524, 0.0], [-9.567, 5.524, 0.0], [0.0, 0.0, 45.682]], "sites_fractional": [["Ga", 0.9994, 0.4986, 0.6171], ["Ga", 0.1696, 0.8307, 0.6136], ["Ga", 0.0029, 0.0001, 0.6144], ["Ga", 0.1689, 0.3366, 0.6122], ["Ga", 0.3331, 0.6652, 0.6141], ["Ga", 0.3384, 0.1703, 0.6107], ["Ga", 0.505, 0.5056, 0.6175], ["Ga", 0.6649, 0.8399, 0.6145], ["Ga", 0.5004, 0.0064, 0.6129], ["Ga", 0.6739, 0.3379, 0.614], ["Ga", 0.8334, 0.6715, 0.6151], ["Ga", 0.8406, 0.1674, 0.6132], ["N", 0.1658, 0.6631, 0.6004], ["N", 0.3309, 0.9993, 0.599], ["N", 0.1675, 0.1687, 0.5991], ["N", 0.3378, 0.5019, 0.6007], ["N", 0.496, 0.8358, 0.6004], ["N", 0.5069, 0.3399, 0.6007], ["N", 0.666, 0.6726, 0.6012], ["N", 0.8363, 0.9981, 0.5999], ["N", 0.6729, 0.1688, 0.6], ["N", 0.8375, 0.5048, 0.6008], ["N", 0.0052, 0.8358, 0.6006], ["N", 0.0025, 0.3367, 0.6002], ["Ga", 0.166, 0.6655, 0.5577], ["Ga", 0.3325, 0.9991, 0.5566], ["Ga", 0.1659, 0.1664, 0.5568], ["Ga", 0.3348, 0.5005, 0.5576], ["Ga", 0.4994, 0.8334, 0.5574], ["Ga", 0.502, 0.3356, 0.5576], ["Ga", 0.6664, 0.6673, 0.5582], ["Ga", 0.8337, 0.9992, 0.5572], ["Ga", 0.6677, 0.1672, 0.5573], ["Ga", 0.8346, 0.501, 0.558], ["Ga", 0.0006, 0.8336, 0.5577], ["Ga", 0.0001, 0.3344, 0.5574], ["N", 0.0, 0.5, 0.5433], ["N", 0.1667, 0.8333, 0.5433], ["N", 0.0, 0.0, 0.5433], ["N", 0.1667, 0.3333, 0.5433], ["N", 0.3333, 0.6667, 0.5433], ["N", 0.3333, 0.1667, 0.5433], ["N", 0.5, 0.5, 0.5433], ["N", 0.6667, 0.8333, 0.5433], ["N", 0.5, 0.0, 0.5433], ["N", 0.6667, 0.3333, 0.5433], ["N", 0.8333, 0.6667, 0.5433], ["N", 0.8333, 0.1667, 0.5433], ["Ga", 0.0, 0.5, 0.5005], ["Ga", 0.1667, 0.8333, 0.5005], ["Ga", 0.0, 0.0, 0.5005], ["Ga", 0.1667, 0.3333, 0.5005], ["Ga", 0.3333, 0.6667, 0.5005], ["Ga", 0.3333, 0.1667, 0.5005], ["Ga", 0.5, 0.5, 0.5005], ["Ga", 0.6667, 0.8333, 0.5005], ["Ga", 0.5, 0.0, 0.5005], ["Ga", 0.6667, 0.3333, 0.5005], ["Ga", 0.8333, 0.6667, 0.5005], ["Ga", 0.8333, 0.1667, 0.5005], ["N", 0.1667, 0.6667, 0.4865], ["N", 0.3333, 1.0, 0.4865], ["N", 0.1667, 0.1667, 0.4865], ["N", 0.3333, 0.5, 0.4865], ["N", 0.5, 0.8333, 0.4865], ["N", 0.5, 0.3333, 0.4865], ["N", 0.6667, 0.6667, 0.4865], ["N", 0.8333, 1.0, 0.4865], ["N", 0.6667, 0.1667, 0.4865], ["N", 0.8333, 0.5, 0.4865], ["N", 0.0, 0.8333, 0.4865], ["N", 1.0, 0.3333, 0.4865], ["Ga", 0.1667, 0.6667, 0.4436], ["Ga", 0.3333, 1.0, 0.4436], ["Ga", 0.1667, 0.1667, 0.4436], ["Ga", 0.3333, 0.5, 0.4436], ["Ga", 0.5, 0.8333, 0.4436], ["Ga", 0.5, 0.3333, 0.4436], ["Ga", 0.6667, 0.6667, 0.4436], ["Ga", 0.8333, 1.0, 0.4436], ["Ga", 0.6667, 0.1667, 0.4436], ["Ga", 0.8333, 0.5, 0.4436], ["Ga", 0.0, 0.8333, 0.4436], ["Ga", 1.0, 0.3333, 0.4436], ["N", 0.0, 0.5, 0.4296], ["N", 0.1667, 0.8333, 0.4296], ["N", 0.0, 0.0, 0.4296], ["N", 0.1667, 0.3333, 0.4296], ["N", 0.3333, 0.6667, 0.4296], ["N", 0.3333, 0.1667, 0.4296], ["N", 0.5, 0.5, 0.4296], ["N", 0.6667, 0.8333, 0.4296], ["N", 0.5, 0.0, 0.4296], ["N", 0.6667, 0.3333, 0.4296], ["N", 0.8333, 0.6667, 0.4296], ["N", 0.8333, 0.1667, 0.4296], ["Ga", 0.0, 0.5, 0.3868], ["Ga", 0.1667, 0.8333, 0.3868], ["Ga", 0.0, 0.0, 0.3868], ["Ga", 0.1667, 0.3333, 0.3868], ["Ga", 0.3333, 0.6667, 0.3868], ["Ga", 0.3333, 0.1667, 0.3868], ["Ga", 0.5, 0.5, 0.3868], ["Ga", 0.6667, 0.8333, 0.3868], ["Ga", 0.5, 0.0, 0.3868], ["Ga", 0.6667, 0.3333, 0.3868], ["Ga", 0.8333, 0.6667, 0.3868], ["Ga", 0.8333, 0.1667, 0.3868], ["N", 0.1667, 0.6667, 0.3728], ["N", 0.3333, 1.0, 0.3728], ["N", 0.1667, 0.1667, 0.3728], ["N", 0.3333, 0.5, 0.3728], ["N", 0.5, 0.8333, 0.3728], ["N", 0.5, 0.3333, 0.3728], ["N", 0.6667, 0.6667, 0.3728], ["N", 0.8333, 1.0, 0.3728], ["N", 0.6667, 0.1667, 0.3728], ["N", 0.8333, 0.5, 0.3728], ["N", 0.0, 0.8333, 0.3728], ["N", 1.0, 0.3333, 0.3728], ["H", 0.3333, 1.0, 0.3504], ["H", 0.1667, 0.1667, 0.3504], ["H", 0.3333, 0.5, 0.3504], ["H", 0.5, 0.8333, 0.3504], ["H", 0.6667, 0.6667, 0.3504], ["H", 0.6667, 0.1667, 0.3504], ["H", 0.8333, 0.5, 0.3504], ["H", 0.0, 0.8333, 0.3504], ["H", 1.0, 0.3333, 0.3504], ["Ga", 0.0012, 0.4985, 0.9995], ["Ga", 0.1759, 0.8335, 0.9972], ["Ga", 0.0079, 0.0017, 0.9995], ["Ga", 0.1744, 0.3323, 0.9993], ["Ga", 0.3394, 0.6657, 0.0003], ["Ga", 0.3386, 0.1634, 0.003], ["Ga", 0.5059, 0.5044, 0.9991], ["Ga", 0.6716, 0.8329, 0.0008], ["Ga", 0.5051, 0.0013, 0.0006], ["Ga", 0.6683, 0.3326, 0.001], ["Ga", 0.8351, 0.6658, 0.9983], ["Ga", 0.8372, 0.1672, 0.0043], ["N", 0.1684, 0.6641, 0.0129], ["N", 0.3367, 0.9961, 0.015], ["N", 0.1707, 0.1659, 0.0151], ["N", 0.3373, 0.4993, 0.0136], ["N", 0.5063, 0.8344, 0.0143], ["N", 0.5034, 0.3359, 0.0136], ["N", 0.6724, 0.6681, 0.015], ["N", 0.8402, 0.9999, 0.0139], ["N", 0.6684, 0.1657, 0.0156], ["N", 0.8363, 0.5013, 0.0138], ["N", 0.0068, 0.8328, 0.0114], ["N", 0.0083, 0.3354, 0.0139], ["Ga", 0.1668, 0.6666, 0.0561], ["Ga", 0.3332, 0.9985, 0.0572], ["Ga", 0.1666, 0.1667, 0.0572], ["Ga", 0.334, 0.4999, 0.0564], ["Ga", 0.5009, 0.8336, 0.0568], ["Ga", 0.5008, 0.3346, 0.0568], ["Ga", 0.6675, 0.6666, 0.0569], ["Ga", 0.8343, 0.9991, 0.0571], ["Ga", 0.6658, 0.1662, 0.0577], ["Ga", 0.834, 0.5008, 0.0565], ["Ga", 0.0012, 0.8329, 0.0556], ["Ga", 0.0025, 0.335, 0.0569], ["N", 0.0, 0.5, 0.0709], ["N", 0.1667, 0.8333, 0.0709], ["N", 0.0, 0.0, 0.0709], ["N", 0.1667, 0.3333, 0.0709], ["N", 0.3333, 0.6667, 0.0709], ["N", 0.3333, 0.1667, 0.0709], ["N", 0.5, 0.5, 0.0709], ["N", 0.6667, 0.8333, 0.0709], ["N", 0.5, 0.0, 0.0709], ["N", 0.6667, 0.3333, 0.0709], ["N", 0.8333, 0.6667, 0.0709], ["N", 0.8333, 0.1667, 0.0709], ["Ga", 0.0, 0.5, 0.1137], ["Ga", 0.1667, 0.8333, 0.1137], ["Ga", 0.0, 0.0, 0.1137], ["Ga", 0.1667, 0.3333, 0.1137], ["Ga", 0.3333, 0.6667, 0.1137], ["Ga", 0.3333, 0.1667, 0.1137], ["Ga", 0.5, 0.5, 0.1137], ["Ga", 0.6667, 0.8333, 0.1137], ["Ga", 0.5, 0.0, 0.1137], ["Ga", 0.6667, 0.3333, 0.1137], ["Ga", 0.8333, 0.6667, 0.1137], ["Ga", 0.8333, 0.1667, 0.1137], ["N", 0.1667, 0.6667, 0.1277], ["N", 0.3333, 1.0, 0.1277], ["N", 0.1667, 0.1667, 0.1277], ["N", 0.3333, 0.5, 0.1277], ["N", 0.5, 0.8333, 0.1277], ["N", 0.5, 0.3333, 0.1277], ["N", 0.6667, 0.6667, 0.1277], ["N", 0.8333, 1.0, 0.1277], ["N", 0.6667, 0.1667, 0.1277], ["N", 0.8333, 0.5, 0.1277], ["N", 0.0, 0.8333, 0.1277], ["N", 1.0, 0.3333, 0.1277], ["Ga", 0.1667, 0.6667, 0.1706], ["Ga", 0.3333, 1.0, 0.1706], ["Ga", 0.1667, 0.1667, 0.1706], ["Ga", 0.3333, 0.5, 0.1706], ["Ga", 0.5, 0.8333, 0.1706], ["Ga", 0.5, 0.3333, 0.1706], ["Ga", 0.6667, 0.6667, 0.1706], ["Ga", 0.8333, 1.0, 0.1706], ["Ga", 0.6667, 0.1667, 0.1706], ["Ga", 0.8333, 0.5, 0.1706], ["Ga", 0.0, 0.8333, 0.1706], ["Ga", 1.0, 0.3333, 0.1706], ["N", 0.0, 0.5, 0.1846], ["N", 0.1667, 0.8333, 0.1846], ["N", 0.0, 0.0, 0.1846], ["N", 0.1667, 0.3333, 0.1846], ["N", 0.3333, 0.6667, 0.1846], ["N", 0.3333, 0.1667, 0.1846], ["N", 0.5, 0.5, 0.1846], ["N", 0.6667, 0.8333, 0.1846], ["N", 0.5, 0.0, 0.1846], ["N", 0.6667, 0.3333, 0.1846], ["N", 0.8333, 0.6667, 0.1846], ["N", 0.8333, 0.1667, 0.1846], ["Ga", 0.0, 0.5, 0.2274], ["Ga", 0.1667, 0.8333, 0.2274], ["Ga", 0.0, 0.0, 0.2274], ["Ga", 0.1667, 0.3333, 0.2274], ["Ga", 0.3333, 0.6667, 0.2274], ["Ga", 0.3333, 0.1667, 0.2274], ["Ga", 0.5, 0.5, 0.2274], ["Ga", 0.6667, 0.8333, 0.2274], ["Ga", 0.5, 0.0, 0.2274], ["Ga", 0.6667, 0.3333, 0.2274], ["Ga", 0.8333, 0.6667, 0.2274], ["Ga", 0.8333, 0.1667, 0.2274], ["N", 0.1667, 0.6667, 0.2414], ["N", 0.3333, 1.0, 0.2414], ["N", 0.1667, 0.1667, 0.2414], ["N", 0.3333, 0.5, 0.2414], ["N", 0.5, 0.8333, 0.2414], ["N", 0.5, 0.3333, 0.2414], ["N", 0.6667, 0.6667, 0.2414], ["N", 0.8333, 1.0, 0.2414], ["N", 0.6667, 0.1667, 0.2414], ["N", 0.8333, 0.5, 0.2414], ["N", 0.0, 0.8333, 0.2414], ["N", 1.0, 0.3333, 0.2414], ["H", 0.3333, 1.0, 0.2638], ["H", 0.1667, 0.1667, 0.2638], ["H", 0.3333, 0.5, 0.2638], ["H", 0.5, 0.8333, 0.2638], ["H", 0.6667, 0.6667, 0.2638], ["H", 0.6667, 0.1667, 0.2638], ["H", 0.8333, 0.5, 0.2638], ["H", 0.0, 0.8333, 0.2638], ["H", 1.0, 0.3333, 0.2638], ["O", 0.1608, 0.6477, 0.7006], ["Tb", 0.4599, 0.4034, 0.6949], ["O", 0.3849, 0.8496, 0.9131], ["O", 0.0965, 0.4936, 0.8765], ["O", 0.0829, 0.8561, 0.7057], ["O", 0.793, 0.1904, 0.854], ["O", 0.5518, 0.972, 0.8516], ["O", 0.8456, 0.6931, 0.6539], ["O", 0.3324, 0.9721, 0.7377], ["O", 0.7464, 0.3233, 0.8108], ["O", 0.9671, 0.4189, 0.7446], ["O", 0.7033, 0.8338, 0.9601], ["O", 0.4729, 0.6581, 0.7885], ["Si", 0.1968, 0.1672, 0.949], ["O", 0.6905, 0.7962, 0.8554], ["Tb", 0.9735, 0.5284, 0.9085], ["O", 0.1031, 0.1997, 0.8403], ["O", 0.6412, 0.8882, 0.6532], ["Tb", 0.7744, 0.4175, 0.7667], ["O", 0.2162, 0.178, 0.6976], ["O", 0.2004, 0.3092, 0.9596], ["Tb", 0.3832, 0.0637, 0.9166], ["O", 0.2508, 0.9604, 0.877], ["O", 0.4828, 0.9805, 0.9602], ["Tb", 0.5349, 0.7261, 0.6947], ["Tb", 0.6714, 0.094, 0.8055], ["Si", 0.5977, 0.1879, 0.6712], ["O", 0.9175, 0.8015, 0.8078], ["O", 0.5098, 0.524, 0.6574], ["O", 0.5329, 0.5491, 0.9602], ["O", 0.5318, 0.821, 0.7388], ["Si", 0.0866, 0.8495, 0.8736], ["Si", 0.0249, 0.743, 0.8091], ["O", 0.8722, 0.6094, 0.7305], ["Si", 0.2502, 0.213, 0.8276], ["O", 0.6765, 0.3054, 0.9616], ["O", 0.5665, 0.2255, 0.7583], ["Tb", 0.9944, 0.9986, 0.7154], ["O", 0.0375, 0.2579, 0.776], ["Si", 0.7629, 0.6656, 0.7407], ["O", 0.4724, 0.1295, 0.8169], ["Tb", 0.2429, 0.4583, 0.7831], ["O", 0.6925, 0.0022, 0.897], ["Si", 0.2396, 0.5644, 0.8562], ["O", 0.3564, 0.2688, 0.8553], ["O", 0.7788, 0.9483, 0.6991], ["Tb", 0.6787, 0.7068, 0.8078], ["Tb", 0.7806, 0.6704, 0.8745], ["O", 0.3563, 0.6896, 0.9605], ["Tb", 0.1215, 0.4247, 0.6914], ["O", 0.972, 0.897, 0.868], ["Tb", 0.1995, 0.2934, 0.8848], ["O", 0.9946, 0.2239, 0.7184], ["O", 0.6674, 0.6955, 0.912], ["Tb", 0.5855, 0.3248, 0.8442], ["O", 0.3175, 0.3131, 0.7987], ["O", 0.7753, 0.158, 0.758], ["O", 0.198, 0.0567, 0.8151], ["O", 0.6482, 0.5421, 0.8377], ["Si", 0.2724, 0.7433, 0.6747], ["O", 0.3275, 0.7308, 0.8529], ["O", 0.1713, 0.4911, 0.8248], ["O", 0.3244, 0.6543, 0.6557], ["Tb", 0.9332, 0.4296, 0.8372], ["Si", 0.3581, 0.826, 0.948], ["O", 0.3451, 0.528, 0.8739], ["Si", 0.941, 0.2606, 0.7488], ["O", 0.1688, 0.8331, 0.7903], ["O", 0.8301, 0.3043, 0.9155], ["O", 0.323, 0.1847, 0.651], ["O", 0.6896, 0.3337, 0.6547], ["Tb", 0.5147, 0.7761, 0.8816], ["O", 0.8095, 0.6653, 0.9581], ["Tb", 0.8747, 0.0245, 0.8571], ["O", 0.1715, 0.3161, 0.6539], ["Si", 0.8155, 0.309, 0.9498], ["O", 0.2464, 0.1709, 0.9153], ["O", 0.6947, 0.5728, 0.7705], ["O", 0.9573, 0.4604, 0.9593], ["O", 0.6786, 0.1146, 0.6884], ["Tb", 0.8491, 0.0389, 0.9323], ["Si", 0.6547, 0.0969, 0.8747], ["Tb", 0.9983, 0.0223, 0.7892], ["O", 0.8665, 0.1491, 0.6525], ["O", 0.0849, 0.7603, 0.8433], ["Si", 0.4419, 0.7643, 0.7689], ["O", 0.0448, 0.0297, 0.6552], ["Si", 0.675, 0.6781, 0.9472], ["O", 0.3403, 0.5028, 0.7072], ["Tb", 0.9536, 0.6429, 0.6827], ["O", 0.4781, 0.909, 0.7867], ["O", 0.0102, 0.7342, 0.8989], ["Tb", 0.1493, 0.7583, 0.7437], ["Tb", 0.2944, 0.0091, 0.689], ["O", 0.8312, 0.1787, 0.9636], ["O", 0.64, 0.6138, 0.7153], ["O", 0.5095, 0.2041, 0.698], ["Tb", 0.5607, 0.0471, 0.7333], ["O", 0.8473, 0.8322, 0.7485], ["O", 0.5655, 0.1697, 0.8859], ["Tb", 0.3345, 0.9187, 0.8319], ["O", 0.9886, 0.1432, 0.898], ["O", 0.4046, 0.8652, 0.6918], ["Si", 0.752, 0.027, 0.6727], ["O", 0.8231, 0.4831, 0.8702], ["O", 0.3158, 0.1372, 0.9631], ["Si", 0.1807, 0.1785, 0.663], ["O", 0.0358, 0.0392, 0.9581], ["O", 0.196, 0.8146, 0.6554], ["O", 0.8021, 0.9892, 0.81], ["O", 0.0088, 0.4962, 0.6573], ["O", 0.9563, 0.5804, 0.8003], ["O", 0.1343, 0.0642, 0.7537], ["Tb", 0.3438, 0.1196, 0.7735], ["O", 0.2131, 0.8266, 0.9572], ["O", 0.2744, 0.6636, 0.7623], ["O", 0.4846, 0.0649, 0.6503]]}, "structure_after_r2scan": {"lattice_angstrom": [[9.567, 5.524, 0.0], [-9.567, 5.524, 0.0], [0.0, 0.0, 45.682]], "sites_fractional": [["Ga", 0.9976, 0.4978, 0.6168], ["Ga", 0.1673, 0.8302, 0.6134], ["Ga", 0.0009, 0.9987, 0.6137], ["Ga", 0.1664, 0.3352, 0.6126], ["Ga", 0.331, 0.6651, 0.614], ["Ga", 0.3365, 0.1707, 0.6116], ["Ga", 0.5025, 0.5064, 0.617], ["Ga", 0.6626, 0.8396, 0.6141], ["Ga", 0.498, 0.0058, 0.6129], ["Ga", 0.6714, 0.3373, 0.6145], ["Ga", 0.8309, 0.6711, 0.6146], ["Ga", 0.8383, 0.1663, 0.6136], ["N", 0.1642, 0.6631, 0.6003], ["N", 0.3286, 0.9998, 0.599], ["N", 0.1661, 0.1685, 0.599], ["N", 0.3343, 0.501, 0.6006], ["N", 0.4937, 0.8354, 0.6], ["N", 0.5049, 0.3397, 0.6009], ["N", 0.6639, 0.6726, 0.6007], ["N", 0.8347, 0.9979, 0.5997], ["N", 0.6712, 0.1689, 0.6002], ["N", 0.835, 0.5036, 0.6008], ["N", 0.0034, 0.8347, 0.6002], ["N", 0.0004, 0.3351, 0.6002], ["Ga", 0.1659, 0.6656, 0.5577], ["Ga", 0.3321, 0.9994, 0.5568], ["Ga", 0.166, 0.1667, 0.5569], ["Ga", 0.3342, 0.5003, 0.5577], ["Ga", 0.4989, 0.8334, 0.5573], ["Ga", 0.5016, 0.3355, 0.5578], ["Ga", 0.6661, 0.6673, 0.558], ["Ga", 0.8336, 0.9994, 0.5573], ["Ga", 0.6677, 0.1674, 0.5575], ["Ga", 0.8342, 0.5007, 0.5581], ["Ga", 0.0005, 0.8335, 0.5576], ["Ga", 1.0, 0.3342, 0.5575], ["N", 0.0, 0.5, 0.5433], ["N", 0.1667, 0.8333, 0.5433], ["N", 0.0, 0.0, 0.5433], ["N", 0.1667, 0.3333, 0.5433], ["N", 0.3333, 0.6667, 0.5433], ["N", 0.3333, 0.1667, 0.5433], ["N", 0.5, 0.5, 0.5433], ["N", 0.6667, 0.8333, 0.5433], ["N", 0.5, 0.0, 0.5433], ["N", 0.6667, 0.3333, 0.5433], ["N", 0.8333, 0.6667, 0.5433], ["N", 0.8333, 0.1667, 0.5433], ["Ga", 0.0, 0.5, 0.5005], ["Ga", 0.1667, 0.8333, 0.5005], ["Ga", 0.0, 0.0, 0.5005], ["Ga", 0.1667, 0.3333, 0.5005], ["Ga", 0.3333, 0.6667, 0.5005], ["Ga", 0.3333, 0.1667, 0.5005], ["Ga", 0.5, 0.5, 0.5005], ["Ga", 0.6667, 0.8333, 0.5005], ["Ga", 0.5, 0.0, 0.5005], ["Ga", 0.6667, 0.3333, 0.5005], ["Ga", 0.8333, 0.6667, 0.5005], ["Ga", 0.8333, 0.1667, 0.5005], ["N", 0.1667, 0.6667, 0.4865], ["N", 0.3333, 1.0, 0.4865], ["N", 0.1667, 0.1667, 0.4865], ["N", 0.3333, 0.5, 0.4865], ["N", 0.5, 0.8333, 0.4865], ["N", 0.5, 0.3333, 0.4865], ["N", 0.6667, 0.6667, 0.4865], ["N", 0.8333, 1.0, 0.4865], ["N", 0.6667, 0.1667, 0.4865], ["N", 0.8333, 0.5, 0.4865], ["N", 0.0, 0.8333, 0.4865], ["N", 1.0, 0.3333, 0.4865], ["Ga", 0.1667, 0.6667, 0.4436], ["Ga", 0.3333, 1.0, 0.4436], ["Ga", 0.1667, 0.1667, 0.4436], ["Ga", 0.3333, 0.5, 0.4436], ["Ga", 0.5, 0.8333, 0.4436], ["Ga", 0.5, 0.3333, 0.4436], ["Ga", 0.6667, 0.6667, 0.4436], ["Ga", 0.8333, 1.0, 0.4436], ["Ga", 0.6667, 0.1667, 0.4436], ["Ga", 0.8333, 0.5, 0.4436], ["Ga", 0.0, 0.8333, 0.4436], ["Ga", 1.0, 0.3333, 0.4436], ["N", 0.0, 0.5, 0.4296], ["N", 0.1667, 0.8333, 0.4296], ["N", 0.0, 0.0, 0.4296], ["N", 0.1667, 0.3333, 0.4296], ["N", 0.3333, 0.6667, 0.4296], ["N", 0.3333, 0.1667, 0.4296], ["N", 0.5, 0.5, 0.4296], ["N", 0.6667, 0.8333, 0.4296], ["N", 0.5, 0.0, 0.4296], ["N", 0.6667, 0.3333, 0.4296], ["N", 0.8333, 0.6667, 0.4296], ["N", 0.8333, 0.1667, 0.4296], ["Ga", 0.0, 0.5, 0.3868], ["Ga", 0.1667, 0.8333, 0.3868], ["Ga", 0.0, 0.0, 0.3868], ["Ga", 0.1667, 0.3333, 0.3868], ["Ga", 0.3333, 0.6667, 0.3868], ["Ga", 0.3333, 0.1667, 0.3868], ["Ga", 0.5, 0.5, 0.3868], ["Ga", 0.6667, 0.8333, 0.3868], ["Ga", 0.5, 0.0, 0.3868], ["Ga", 0.6667, 0.3333, 0.3868], ["Ga", 0.8333, 0.6667, 0.3868], ["Ga", 0.8333, 0.1667, 0.3868], ["N", 0.1667, 0.6667, 0.3728], ["N", 0.3333, 1.0, 0.3728], ["N", 0.1667, 0.1667, 0.3728], ["N", 0.3333, 0.5, 0.3728], ["N", 0.5, 0.8333, 0.3728], ["N", 0.5, 0.3333, 0.3728], ["N", 0.6667, 0.6667, 0.3728], ["N", 0.8333, 1.0, 0.3728], ["N", 0.6667, 0.1667, 0.3728], ["N", 0.8333, 0.5, 0.3728], ["N", 0.0, 0.8333, 0.3728], ["N", 1.0, 0.3333, 0.3728], ["H", 0.3333, 1.0, 0.3504], ["H", 0.1667, 0.1667, 0.3504], ["H", 0.3333, 0.5, 0.3504], ["H", 0.5, 0.8333, 0.3504], ["H", 0.6667, 0.6667, 0.3504], ["H", 0.6667, 0.1667, 0.3504], ["H", 0.8333, 0.5, 0.3504], ["H", 0.0, 0.8333, 0.3504], ["H", 1.0, 0.3333, 0.3504], ["Ga", 0.9961, 0.4969, 0.9991], ["Ga", 0.1715, 0.8326, 0.9974], ["Ga", 0.0029, 0.0004, 0.9997], ["Ga", 0.1699, 0.3313, 0.9994], ["Ga", 0.3345, 0.6639, 0.0001], ["Ga", 0.334, 0.1621, 0.0028], ["Ga", 0.5014, 0.5026, 0.9993], ["Ga", 0.6672, 0.8311, 0.0011], ["Ga", 0.501, 0.9993, 0.0004], ["Ga", 0.6636, 0.3312, 0.0013], ["Ga", 0.8301, 0.6641, 0.9979], ["Ga", 0.833, 0.1662, 0.0044], ["N", 0.1639, 0.6627, 0.0129], ["N", 0.3335, 0.9955, 0.0149], ["N", 0.1665, 0.1647, 0.0151], ["N", 0.3333, 0.4982, 0.0137], ["N", 0.5019, 0.8324, 0.0144], ["N", 0.4989, 0.3342, 0.0137], ["N", 0.6686, 0.6666, 0.015], ["N", 0.8359, 0.9988, 0.0141], ["N", 0.6643, 0.1642, 0.0157], ["N", 0.8321, 0.5003, 0.0137], ["N", 0.0023, 0.8314, 0.0113], ["N", 0.0042, 0.3346, 0.0139], ["Ga", 0.166, 0.6663, 0.056], ["Ga", 0.333, 0.9985, 0.0571], ["Ga", 0.1662, 0.1666, 0.0572], ["Ga", 0.3335, 0.4999, 0.0565], ["Ga", 0.5004, 0.8334, 0.0568], ["Ga", 0.5001, 0.3343, 0.0568], ["Ga", 0.6672, 0.6664, 0.0569], ["Ga", 0.8338, 0.999, 0.0571], ["Ga", 0.6651, 0.1659, 0.0577], ["Ga", 0.8335, 0.5009, 0.0564], ["Ga", 0.0005, 0.8326, 0.0555], ["Ga", 0.0021, 0.335, 0.0568], ["N", 0.0, 0.5, 0.0709], ["N", 0.1667, 0.8333, 0.0709], ["N", 0.0, 0.0, 0.0709], ["N", 0.1667, 0.3333, 0.0709], ["N", 0.3333, 0.6667, 0.0709], ["N", 0.3333, 0.1667, 0.0709], ["N", 0.5, 0.5, 0.0709], ["N", 0.6667, 0.8333, 0.0709], ["N", 0.5, 0.0, 0.0709], ["N", 0.6667, 0.3333, 0.0709], ["N", 0.8333, 0.6667, 0.0709], ["N", 0.8333, 0.1667, 0.0709], ["Ga", 0.0, 0.5, 0.1137], ["Ga", 0.1667, 0.8333, 0.1137], ["Ga", 0.0, 0.0, 0.1137], ["Ga", 0.1667, 0.3333, 0.1137], ["Ga", 0.3333, 0.6667, 0.1137], ["Ga", 0.3333, 0.1667, 0.1137], ["Ga", 0.5, 0.5, 0.1137], ["Ga", 0.6667, 0.8333, 0.1137], ["Ga", 0.5, 0.0, 0.1137], ["Ga", 0.6667, 0.3333, 0.1137], ["Ga", 0.8333, 0.6667, 0.1137], ["Ga", 0.8333, 0.1667, 0.1137], ["N", 0.1667, 0.6667, 0.1277], ["N", 0.3333, 1.0, 0.1277], ["N", 0.1667, 0.1667, 0.1277], ["N", 0.3333, 0.5, 0.1277], ["N", 0.5, 0.8333, 0.1277], ["N", 0.5, 0.3333, 0.1277], ["N", 0.6667, 0.6667, 0.1277], ["N", 0.8333, 1.0, 0.1277], ["N", 0.6667, 0.1667, 0.1277], ["N", 0.8333, 0.5, 0.1277], ["N", 0.0, 0.8333, 0.1277], ["N", 1.0, 0.3333, 0.1277], ["Ga", 0.1667, 0.6667, 0.1706], ["Ga", 0.3333, 1.0, 0.1706], ["Ga", 0.1667, 0.1667, 0.1706], ["Ga", 0.3333, 0.5, 0.1706], ["Ga", 0.5, 0.8333, 0.1706], ["Ga", 0.5, 0.3333, 0.1706], ["Ga", 0.6667, 0.6667, 0.1706], ["Ga", 0.8333, 1.0, 0.1706], ["Ga", 0.6667, 0.1667, 0.1706], ["Ga", 0.8333, 0.5, 0.1706], ["Ga", 0.0, 0.8333, 0.1706], ["Ga", 1.0, 0.3333, 0.1706], ["N", 0.0, 0.5, 0.1846], ["N", 0.1667, 0.8333, 0.1846], ["N", 0.0, 0.0, 0.1846], ["N", 0.1667, 0.3333, 0.1846], ["N", 0.3333, 0.6667, 0.1846], ["N", 0.3333, 0.1667, 0.1846], ["N", 0.5, 0.5, 0.1846], ["N", 0.6667, 0.8333, 0.1846], ["N", 0.5, 0.0, 0.1846], ["N", 0.6667, 0.3333, 0.1846], ["N", 0.8333, 0.6667, 0.1846], ["N", 0.8333, 0.1667, 0.1846], ["Ga", 0.0, 0.5, 0.2274], ["Ga", 0.1667, 0.8333, 0.2274], ["Ga", 0.0, 0.0, 0.2274], ["Ga", 0.1667, 0.3333, 0.2274], ["Ga", 0.3333, 0.6667, 0.2274], ["Ga", 0.3333, 0.1667, 0.2274], ["Ga", 0.5, 0.5, 0.2274], ["Ga", 0.6667, 0.8333, 0.2274], ["Ga", 0.5, 0.0, 0.2274], ["Ga", 0.6667, 0.3333, 0.2274], ["Ga", 0.8333, 0.6667, 0.2274], ["Ga", 0.8333, 0.1667, 0.2274], ["N", 0.1667, 0.6667, 0.2414], ["N", 0.3333, 1.0, 0.2414], ["N", 0.1667, 0.1667, 0.2414], ["N", 0.3333, 0.5, 0.2414], ["N", 0.5, 0.8333, 0.2414], ["N", 0.5, 0.3333, 0.2414], ["N", 0.6667, 0.6667, 0.2414], ["N", 0.8333, 1.0, 0.2414], ["N", 0.6667, 0.1667, 0.2414], ["N", 0.8333, 0.5, 0.2414], ["N", 0.0, 0.8333, 0.2414], ["N", 1.0, 0.3333, 0.2414], ["H", 0.3333, 1.0, 0.2638], ["H", 0.1667, 0.1667, 0.2638], ["H", 0.3333, 0.5, 0.2638], ["H", 0.5, 0.8333, 0.2638], ["H", 0.6667, 0.6667, 0.2638], ["H", 0.6667, 0.1667, 0.2638], ["H", 0.8333, 0.5, 0.2638], ["H", 0.0, 0.8333, 0.2638], ["H", 1.0, 0.3333, 0.2638], ["O", 0.1568, 0.6485, 0.7004], ["Tb", 0.444, 0.3923, 0.6926], ["O", 0.3723, 0.8466, 0.913], ["O", 0.0793, 0.4996, 0.8765], ["O", 0.0638, 0.8451, 0.706], ["O", 0.7731, 0.1946, 0.8534], ["O", 0.537, 0.97, 0.8518], ["O", 0.8379, 0.6924, 0.6533], ["O", 0.3112, 0.9571, 0.7366], ["O", 0.7368, 0.3309, 0.8093], ["O", 0.9627, 0.4194, 0.7398], ["O", 0.6927, 0.8285, 0.9604], ["O", 0.4623, 0.6583, 0.7883], ["Si", 0.1848, 0.1648, 0.9492], ["O", 0.6743, 0.7951, 0.8543], ["Tb", 0.9501, 0.524, 0.9083], ["O", 0.0931, 0.1944, 0.8402], ["O", 0.634, 0.8871, 0.6522], ["Tb", 0.7552, 0.4024, 0.7637], ["O", 0.2008, 0.1679, 0.6979], ["O", 0.1902, 0.3076, 0.9596], ["Tb", 0.367, 0.0585, 0.9173], ["O", 0.2298, 0.9544, 0.878], ["O", 0.4779, 0.9759, 0.9602], ["Tb", 0.5246, 0.716, 0.6927], ["Tb", 0.6557, 0.0975, 0.8042], ["Si", 0.5859, 0.1848, 0.6713], ["O", 0.9146, 0.8136, 0.8054], ["O", 0.5023, 0.5298, 0.6565], ["O", 0.524, 0.543, 0.9603], ["O", 0.5141, 0.8067, 0.7373], ["Si", 0.0656, 0.8467, 0.8734], ["Si", 0.0187, 0.7519, 0.8077], ["O", 0.8521, 0.5942, 0.7291], ["Si", 0.2446, 0.2102, 0.8291], ["O", 0.6657, 0.3019, 0.9619], ["O", 0.547, 0.2086, 0.7585], ["Tb", 0.9739, 0.9854, 0.7171], ["O", 0.0247, 0.2653, 0.7759], ["Si", 0.7407, 0.6477, 0.7392], ["O", 0.4657, 0.1299, 0.8174], ["Tb", 0.2349, 0.458, 0.784], ["O", 0.6805, 0.0019, 0.8961], ["Si", 0.2226, 0.564, 0.8567], ["O", 0.35, 0.2732, 0.8565], ["O", 0.7612, 0.9418, 0.6993], ["Tb", 0.675, 0.7108, 0.8049], ["Tb", 0.763, 0.67, 0.8736], ["O", 0.345, 0.6854, 0.9603], ["Tb", 0.1074, 0.4202, 0.6925], ["O", 0.9541, 0.8968, 0.8668], ["Tb", 0.1859, 0.2922, 0.8853], ["O", 0.9812, 0.2117, 0.7185], ["O", 0.6535, 0.6926, 0.9121], ["Tb", 0.5795, 0.3283, 0.8442], ["O", 0.2973, 0.3005, 0.7988], ["O", 0.7653, 0.1685, 0.7569], ["O", 0.1943, 0.052, 0.8184], ["O", 0.639, 0.545, 0.8356], ["Si", 0.2672, 0.7435, 0.6746], ["O", 0.3122, 0.7293, 0.8522], ["O", 0.1553, 0.4866, 0.8255], ["O", 0.321, 0.6566, 0.6554], ["Tb", 0.923, 0.4423, 0.8354], ["Si", 0.3496, 0.8232, 0.9479], ["O", 0.3264, 0.5271, 0.8748], ["Si", 0.9311, 0.2611, 0.7474], ["O", 0.1692, 0.8413, 0.7907], ["O", 0.8121, 0.2957, 0.9155], ["O", 0.3184, 0.1927, 0.6516], ["O", 0.6792, 0.3332, 0.6554], ["Tb", 0.4986, 0.775, 0.881], ["O", 0.7999, 0.6608, 0.9578], ["Tb", 0.8516, 0.0225, 0.8572], ["O", 0.1602, 0.3117, 0.6543], ["Si", 0.8038, 0.304, 0.9499], ["O", 0.2303, 0.166, 0.9154], ["O", 0.6745, 0.5576, 0.7693], ["O", 0.9462, 0.4553, 0.9591], ["O", 0.6682, 0.1121, 0.6877], ["Tb", 0.8338, 0.034, 0.9322], ["Si", 0.6389, 0.0972, 0.8746], ["Tb", 0.0022, 0.0499, 0.7935], ["O", 0.8595, 0.1455, 0.6529], ["O", 0.0634, 0.7561, 0.843], ["Si", 0.4288, 0.7602, 0.7679], ["O", 0.0403, 0.0242, 0.6542], ["Si", 0.6644, 0.6739, 0.9472], ["O", 0.3263, 0.4933, 0.7062], ["Tb", 0.9403, 0.6336, 0.6822], ["O", 0.4698, 0.911, 0.7834], ["O", 0.9864, 0.7318, 0.8985], ["Tb", 0.124, 0.7404, 0.7444], ["Tb", 0.2763, 0.0012, 0.6895], ["O", 0.8215, 0.1752, 0.9638], ["O", 0.62, 0.594, 0.7136], ["O", 0.4958, 0.1968, 0.6981], ["Tb", 0.5423, 0.0313, 0.7322], ["O", 0.818, 0.812, 0.7463], ["O", 0.547, 0.1653, 0.8864], ["Tb", 0.3193, 0.9226, 0.8338], ["O", 0.9741, 0.1434, 0.898], ["O", 0.3993, 0.8686, 0.6909], ["Si", 0.7409, 0.0236, 0.6726], ["O", 0.8026, 0.4784, 0.87], ["O", 0.3055, 0.1359, 0.963], ["Si", 0.1694, 0.1743, 0.6635], ["O", 0.0248, 0.0373, 0.9584], ["O", 0.1879, 0.8118, 0.6551], ["O", 0.7904, 0.9946, 0.8096], ["O", 0.0026, 0.4931, 0.6568], ["O", 0.9538, 0.5916, 0.7968], ["O", 0.1127, 0.0522, 0.7557], ["Tb", 0.3247, 0.0971, 0.7739], ["O", 0.2078, 0.8295, 0.9573], ["O", 0.2602, 0.6583, 0.7627], ["O", 0.476, 0.0664, 0.6493]]}, "definitions": "The barrier for holes is the channel's valence edge less the insulator's, and that for electrons is the insulator's conduction edge less the channel's. By our own rule, the glass's valence edge passes over one filled level for every 20 anions, which in oxides usually puts it 0.2 to 0.7 eV under the highest, and with nitrogen can put it further. Its conduction edge passes over up to as many empty levels that are spread over fewer than ten atoms.", "run_times": ["r²SCAN and HSE06 on the channel's crystal in our DFT code (4 atoms): 11 s on 16 vCPUs (Intel Xeon).", "melt, quench and vibrations of the glass with PET-MAD, 6 runs (108 atoms): 1,714 to 2,424 s each on 4 vCPUs (AMD EPYC).", "r²SCAN relaxation of the glass in our DFT code, 6 runs (108 atoms): 284 to 584 s each on 16 vCPUs (Intel Xeon).", "levels of the glass in our DFT code, once with HSE06 and twice with dielectric-dependent PBE0, 6 runs (108 atoms): 328 to 396 s each on 16 vCPUs (Intel Xeon).", "melt and quench of the insulator on the channel with PET-MAD, 10 runs (285 atoms): 568 to 1,985 s each on 16 vCPUs (AMD EPYC, Intel Xeon).", "r²SCAN relaxation of the stack in our DFT code, 10 runs (375 atoms): 320 to 768 s each on 16 vCPUs (AMD EPYC, Intel Xeon)."]}